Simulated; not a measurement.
{"material": "amorphous SiO₂/largely crystalline HfO₂ with an oxide layer of 75% Zr and 25% Ta", "family": "dipole layers between amorphous silica and largely crystalline hafnia", "design": {"dopant": "Zr", "codopant": "Ta", "share": 25}, "added_cations_1e14_per_cm2": {"Ta": 1.81, "Zr": 5.44}, "method": "Learned potentials made this structure. NEP89 quenched the two films, and PET-MAD relaxed them, and then, with every mass set to 25 u, melted the middle of the stack at 5000 K, held it at 3200 K for 4.5 ps, cooled it to 1400 K in 9 ps and then to 100 K, and relaxed it. r²SCAN at 500 eV (PAW, Γ point, dipole correction) then relaxed it for up to 12 steps, towards 0.12 eV/Å. Atoms tagged 0 stayed where the potentials put them, and those tagged 2 moved as one body. The undoped stacks' and crystalline oxides' values were calculated beforehand in the DFT code, with the same PAW files. A threshold shift is the vacuum step of a blank, which is the same stack with a layer of HfO₂, less this stack's.", "check_against_measurements": "This method missed its check: for six elements, differences between mean shifts were 0.32 V off, where 0.25 was allowed and predicting no change gives 0.44. That supports a large change's direction, and not its size. The other quantities are unchecked. No measured shift was compared for Zr.", "limits": "There is no silicon channel, gate metal or fixed charge, and the layer was put at the interface by hand. The potentials have no explicit long-range electrostatics. PET-MAD's energies favour large dipoles more than r²SCAN's do, so it probably exaggerates differences between layers. The slab's free faces can set its gap. The melt's height is fixed by an assumed volume for each oxide, which the added thickness mostly repeats.", "note": "This is one small glass. Its step scatters from glass to glass by 0.6 to 1.2 V, depending on the layer, so only the mean of many is a prediction. A state's shares are as the DFT code divides it among the atoms, and another division would give other shares.", "zero_of_the_shifts": "The blank only adds HfO₂ to HfO₂, which should shift nothing, yet its vacuum step lies 0.26 ± 0.05 V from that of the stack with no layer, for an unknown cause. So the zero of these shifts is unsure by about that much, and those from the blank were mostly more negative than the measured ones. This layer's mean shift is negative from the blank and positive from the stack with no layer, so the calculation doesn't show which way it moves a threshold.", "threshold_shift_of_all_cells_V": {"mean": -0.126, "standard_error": 0.059, "cells": 127, "mean_from_the_stack_with_no_layer": 0.139}, "r2SCAN": {"vacuum_step_hafnia_less_silica_eV": -0.404, "slab_gap_eV": 3.479, "highest_filled_state_shares": {"Si": 0.0, "O": 0.95, "Hf": 0.05, "Ta": 0.0, "Zr": 0.0}, "lowest_empty_state_shares": {"Si": 0.0, "O": 0.34, "Hf": 0.06, "Ta": 0.22, "Zr": 0.37}, "threshold_shift_V": -1.104, "largest_force_left_eV_per_angstrom": 0.113, "dopants": {"Ta": {"effective_coordination_number": 4.45, "oxygen_bond_angstrom": 1.904, "share_of_its_oxygens_on_Si": 0.0, "share_of_its_oxygens_on_Hf": 0.89}, "Zr": {"effective_coordination_number": 5.19, "oxygen_bond_angstrom": 2.074, "share_of_its_oxygens_on_Si": 0.48, "share_of_its_oxygens_on_Hf": 0.52}}, "Si_O_Si_bridges": 41, "oxygens_on_one_Si": 14, "O_O_bonds": 0}, "structure_from_the_learned_potentials": {"cell_angstrom": [10.5, 10.5, 30.0], "elements": "Si O O O O O O Si O Si O O Si O Si Si O O O O O O O Si O Si Si Si O Si O O Si O Si O O O Si Si O O O O O O Si Si O O O O O O Si Si O O O O O Si Si O O O O Si O Si O Si O Hf Hf O Hf Hf Hf O O Hf Hf O O Hf Hf O Hf O O O O O O O Hf O Hf Hf O O O Hf O O O O O O Hf O O Hf O O O Hf O O O Hf O O O Hf O Hf O O O O O O O Hf Hf O Hf Hf O O O O O Ta Zr Zr O Ta O O O O Zr O O O O O O O O Zr O O Zr Zr O", "tags": "0001010101010001011001101010100111000001011010011110001100101100101111101222212122212212112121222111122122112211111112222221122111212121122121111111111111111111111111111", "positions_angstrom": [[4.192, 7.309, 6.605], [10.113, 2.678, 7.281], [5.676, 0.878, 5.483], [7.388, 4.295, 14.106], [7.445, 2.252, 6.988], [5.858, 3.923, 11.896], [2.158, 2.069, 6.759], [5.959, 8.392, 12.041], [2.629, 6.923, 6.377], [1.036, 2.293, 12.786], [1.363, 6.406, 8.705], [3.744, 3.445, 10.481], [7.486, 5.762, 8.939], [6.693, 7.176, 8.826], [5.198, 10.013, 6.302], [8.57, 0.292, 10.085], [8.448, 8.192, 6.738], [7.8, 5.53, 10.515], [1.771, 6.782, 13.509], [10.499, 6.681, 6.338], [5.989, 3.708, 5.615], [7.317, 0.574, 11.058], [1.774, 7.781, 10.966], [3.377, 1.341, 7.555], [0.187, 8.783, 12.863], [1.363, 6.176, 7.078], [10.069, 10.246, 12.605], [5.959, 2.256, 6.365], [5.157, 7.707, 13.25], [1.162, 3.162, 7.441], [6.44, 9.789, 7.323], [9.026, 6.2, 12.832], [0.811, 6.684, 10.228], [9.875, 0.042, 11.014], [8.837, 1.728, 7.585], [5.156, 6.067, 6.245], [8.263, 9.516, 9.141], [6.666, 4.734, 7.985], [5.213, 7.354, 9.443], [2.28, 5.497, 17.302], [4.788, 8.552, 5.699], [6.856, 1.877, 13.32], [4.864, 5.902, 10.215], [4.737, 2.256, 7.465], [6.025, 9.878, 12.826], [1.644, 3.34, 8.996], [6.424, 5.077, 6.391], [7.232, 0.499, 12.653], [8.586, 10.372, 13.282], [8.212, 0.002, 16.385], [3.821, 5.273, 12.598], [8.926, 6.031, 8.256], [8.643, 1.626, 9.193], [3.774, 10.405, 6.971], [6.291, 3.393, 13.357], [8.553, 6.722, 11.355], [4.245, 7.67, 8.202], [7.83, 5.786, 5.89], [5.197, 8.48, 10.62], [1.404, 4.589, 6.754], [0.795, 5.395, 11.204], [1.671, 8.138, 12.56], [8.938, 6.659, 6.745], [8.978, 0.225, 6.973], [10.308, 3.333, 12.7], [2.813, 1.052, 9.052], [9.774, 7.288, 10.451], [2.531, 2.442, 10.012], [1.757, 2.018, 11.359], [4.52, 4.661, 11.266], [5.095, 3.391, 14.508], [8.029, 9.513, 7.531], [4.33, 2.854, 16.886], [9.541, 1.431, 24.091], [4.293, 9.264, 22.99], [0.794, 7.826, 24.514], [6.042, 1.429, 24.091], [9.469, 0.187, 20.412], [9.541, 6.68, 24.089], [4.306, 9.579, 20.837], [2.543, 8.148, 22.697], [7.79, 9.267, 22.993], [2.542, 6.677, 24.087], [5.883, 4.288, 18.59], [0.788, 5.385, 24.456], [0.792, 4.014, 22.988], [0.683, 2.912, 19.389], [7.787, 5.387, 24.463], [2.553, 0.349, 20.392], [1.17, 6.88, 20.258], [7.793, 2.58, 24.517], [7.852, 1.491, 20.313], [6.042, 2.9, 22.701], [3.03, 5.308, 15.873], [7.793, 7.829, 24.517], [4.291, 7.826, 24.515], [7.79, 4.017, 22.991], [5.852, 1.553, 18.742], [0.642, 8.176, 18.998], [4.197, 2.934, 19.058], [9.358, 3.692, 18.626], [2.542, 2.897, 22.696], [4.29, 2.576, 24.515], [5.913, 5.636, 20.373], [7.787, 0.138, 24.465], [9.53, 0.178, 22.506], [7.725, 9.535, 20.911], [10.256, 2.28, 15.989], [0.794, 2.576, 24.515], [2.537, 0.173, 22.504], [2.68, 5.709, 20.495], [6.984, 6.898, 19.191], [4.331, 6.779, 20.483], [9.701, 4.056, 16.616], [2.89, 0.268, 15.676], [3.12, 4.888, 18.579], [9.335, 9.334, 18.799], [0.792, 9.264, 22.989], [9.54, 8.152, 22.702], [6.037, 0.177, 22.505], [0.788, 0.135, 24.458], [4.292, 4.015, 22.988], [2.538, 5.423, 22.504], [4.333, 4.177, 20.766], [1.989, 7.101, 17.557], [6.042, 6.678, 24.09], [6.036, 5.426, 22.503], [7.554, 3.081, 19.189], [0.702, 9.446, 20.733], [1.165, 4.18, 20.765], [4.292, 0.135, 24.461], [10.036, 1.222, 18.606], [6.043, 8.151, 22.702], [6.611, 9.659, 18.399], [9.529, 5.427, 22.504], [10.029, 0.509, 16.807], [5.992, 0.096, 20.386], [9.541, 2.902, 22.702], [2.542, 1.428, 24.088], [4.246, 9.782, 14.147], [4.291, 5.384, 24.46], [0.974, 4.52, 17.412], [7.458, 4.233, 20.767], [0.725, 1.471, 20.762], [2.806, 9.185, 12.942], [8.052, 7.95, 18.111], [0.314, 5.194, 13.141], [7.891, 6.112, 14.957], [5.469, 0.068, 15.757], [6.586, 0.594, 17.084], [4.227, 1.517, 20.519], [2.386, 9.567, 18.727], [2.39, 2.016, 18.813], [5.726, 5.899, 15.327], [2.536, 9.113, 16.772], [7.777, 7.695, 16.258], [7.245, 2.49, 16.899], [7.464, 7.871, 11.781], [1.964, 3.046, 13.918], [9.902, 5.382, 15.076], [4.06, 1.155, 13.554], [3.678, 8.153, 15.392], [7.851, 4.995, 16.636], [3.425, 2.193, 15.034], [0.532, 0.837, 13.306], [0.608, 9.34, 16.624], [5.932, 4.095, 16.376], [3.926, 6.328, 14.332], [9.629, 6.973, 18.216]]}, "structure_after_r2SCAN": {"cell_angstrom": [10.5, 10.5, 30.0], "elements": "Si O O O O O O Si O Si O O Si O Si Si O O O O O O O Si O Si Si Si O Si O O Si O Si O O O Si Si O O O O O O Si Si O O O O O O Si Si O O O O O Si Si O O O O Si O Si O Si O Hf Hf O Hf Hf Hf O O Hf Hf O O Hf Hf O Hf O O O O O O O Hf O Hf Hf O O O Hf O O O O O O Hf O O Hf O O O Hf O O O Hf O O O Hf O Hf O O O O O O O Hf Hf O Hf Hf O O O O O Ta Zr Zr O Ta O O O O Zr O O O O O O O O Zr O O Zr Zr O", "tags": "0001010101010001011001101010100111000001011010011110001100101100101111101222212122212212112121222111122122112211111112222221122111212121122121111111111111111111111111111", "positions_angstrom": [[4.192, 7.309, 6.605], [10.113, 2.678, 7.281], [5.676, 0.878, 5.483], [7.392, 4.24, 13.91], [7.445, 2.252, 6.988], [5.854, 3.82, 11.773], [2.158, 2.069, 6.759], [6.005, 8.331, 12.002], [2.629, 6.923, 6.377], [1.009, 2.21, 12.728], [1.363, 6.406, 8.705], [3.755, 3.42, 10.385], [7.486, 5.762, 8.939], [6.693, 7.176, 8.826], [5.198, 10.013, 6.302], [8.582, 0.287, 10.076], [8.448, 8.192, 6.738], [7.813, 5.497, 10.504], [1.774, 6.692, 13.467], [10.499, 6.681, 6.338], [5.989, 3.708, 5.615], [7.327, 0.538, 11.045], [1.798, 7.685, 10.944], [3.377, 1.341, 7.555], [0.186, 8.7, 12.808], [1.363, 6.176, 7.078], [10.097, 10.171, 12.554], [5.959, 2.256, 6.365], [5.173, 7.591, 13.137], [1.162, 3.162, 7.441], [6.44, 9.789, 7.323], [9.09, 6.14, 12.795], [0.804, 6.623, 10.217], [9.9, 0.019, 10.977], [8.837, 1.728, 7.585], [5.156, 6.067, 6.245], [8.263, 9.516, 9.141], [6.666, 4.734, 7.985], [5.213, 7.354, 9.443], [2.246, 5.268, 17.094], [4.788, 8.552, 5.699], [6.864, 1.797, 13.3], [4.884, 5.885, 10.177], [4.737, 2.256, 7.465], [6.068, 9.796, 12.809], [1.644, 3.34, 8.996], [6.424, 5.077, 6.391], [7.258, 0.427, 12.634], [8.62, 10.301, 13.239], [8.16, -0.139, 16.151], [3.807, 5.185, 12.5], [8.926, 6.031, 8.256], [8.643, 1.626, 9.193], [3.774, 10.405, 6.971], [6.282, 3.306, 13.239], [8.594, 6.672, 11.34], [4.245, 7.67, 8.202], [7.83, 5.786, 5.89], [5.229, 8.49, 10.594], [1.404, 4.589, 6.754], [0.759, 5.313, 11.154], [1.668, 8.04, 12.526], [8.938, 6.659, 6.745], [8.978, 0.225, 6.973], [10.258, 3.213, 12.609], [2.813, 1.052, 9.052], [9.788, 7.264, 10.426], [2.531, 2.424, 9.99], [1.772, 1.974, 11.324], [4.534, 4.609, 11.18], [5.077, 3.319, 14.37], [8.029, 9.513, 7.531], [4.373, 2.641, 16.717], [9.524, 1.16, 23.853], [4.276, 8.993, 22.752], [0.777, 7.554, 24.277], [6.025, 1.158, 23.854], [9.46, -0.055, 20.184], [9.524, 6.409, 23.852], [4.302, 9.332, 20.584], [2.526, 7.877, 22.46], [7.774, 8.996, 22.756], [2.525, 6.406, 23.849], [5.867, 4.105, 18.404], [0.772, 5.114, 24.219], [0.775, 3.743, 22.751], [0.682, 2.659, 19.166], [7.77, 5.116, 24.226], [2.54, 0.099, 20.163], [1.134, 6.614, 20.017], [7.776, 2.308, 24.28], [7.874, 1.274, 20.117], [6.025, 2.629, 22.464], [3.074, 5.079, 15.707], [7.776, 7.558, 24.28], [4.274, 7.555, 24.278], [7.773, 3.746, 22.754], [5.88, 1.395, 18.579], [0.596, 7.91, 18.77], [4.179, 2.705, 18.862], [9.36, 3.465, 18.428], [2.525, 2.626, 22.459], [4.273, 2.305, 24.278], [5.878, 5.427, 20.171], [7.77, -0.133, 24.228], [9.513, -0.093, 22.269], [7.719, 9.276, 20.65], [10.213, 2.03, 15.808], [0.777, 2.305, 24.277], [2.52, -0.098, 22.267], [2.648, 5.466, 20.279], [6.894, 6.726, 18.982], [4.291, 6.544, 20.265], [9.653, 3.804, 16.432], [2.851, 0.144, 15.54], [3.084, 4.656, 18.368], [9.323, 9.162, 18.503], [0.775, 8.993, 22.752], [9.524, 7.881, 22.464], [6.02, -0.094, 22.268], [0.772, -0.136, 24.221], [4.275, 3.744, 22.751], [2.521, 5.152, 22.267], [4.316, 3.94, 20.545], [1.926, 6.867, 17.319], [6.025, 6.406, 23.853], [6.019, 5.155, 22.266], [7.559, 2.872, 19.019], [0.662, 9.18, 20.488], [1.156, 3.917, 20.539], [4.275, -0.136, 24.224], [10.025, 1.004, 18.396], [6.026, 7.879, 22.465], [6.595, 9.503, 18.183], [9.512, 5.156, 22.267], [9.988, 0.259, 16.618], [5.976, -0.141, 20.166], [9.524, 2.63, 22.464], [2.525, 1.157, 23.851], [4.233, 9.706, 14.029], [4.274, 5.113, 24.222], [0.963, 4.262, 17.151], [7.454, 4.031, 20.557], [0.726, 1.219, 20.538], [2.788, 9.114, 12.857], [7.996, 7.779, 17.944], [0.368, 5.041, 13.106], [7.938, 5.996, 14.816], [5.424, -0.042, 15.61], [6.575, 0.471, 16.9], [4.203, 1.268, 20.294], [2.331, 9.342, 18.496], [2.388, 1.783, 18.579], [5.756, 5.784, 15.217], [2.474, 8.926, 16.554], [7.751, 7.571, 16.092], [7.259, 2.364, 16.716], [7.51, 7.827, 11.752], [1.922, 3.02, 13.831], [9.915, 5.208, 14.966], [4.043, 1.079, 13.438], [3.727, 8.023, 15.254], [7.853, 4.838, 16.47], [3.396, 2.1, 14.923], [0.58, 0.738, 13.261], [0.552, 9.093, 16.344], [5.933, 3.989, 16.256], [3.978, 6.202, 14.244], [9.547, 6.752, 18.066]]}, "run_times": ["melt and quench of 2 cells with the learned potential PET-MAD, 64 runs (169 atoms): 3,575 to 5,745 s each on 4 vCPUs (AMD EPYC).", "r²SCAN relaxation, 128 runs (169 atoms): 101 to 1,097 s each on 16 vCPUs (AMD EPYC, Intel Xeon).", "HSE06 single point, 4 runs (169 atoms): 649 to 826 s each on 16 vCPUs (AMD EPYC, Intel Xeon)."]}